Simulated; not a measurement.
{"formula": "Mg2PtGaO6", "space_group": "R3", "property": "band gap", "method": {"name": "HSE06, without phonons or spin–orbit coupling", "program": "dft", "known_error": "We have no test on such magnets, and in our tests on 44 magnetic insulators of 3d metals HSE06 missed the measured gap by 0.7 eV on average."}, "notes": ["The least direct gap is taken within one spin.", "HSE06's band edges were sought on its k-mesh, at points where the ground state's bands lie at or near their edges, and where its own levels pointed to a narrower gap. So a place that symmetry doesn't fix is usually taken from those bands, and is only rough.", "HSE06 with spin–orbit coupling isn't set up here for magnets.", "Spin–orbit coupling, which is left out, may change this gap.", "Coordinates of k are in the reciprocal axes of the conventional cell.", "The remaining notes are on the crystal's structure and ground state.", "Without a U, r²SCAN can turn an insulating oxide or halide with moments into a metal.", "r²SCAN can give a metal moments that are too large, or that the real one lacks, and can choose the wrong order."], "caution": "Some of these results are doubtful; see the notes after them.", "values": {"band_gap_eV": 0.2, "gap_type": "indirect", "valence_top_at": "near k = (0.62, −0.54, 0.23)", "conduction_bottom_at": "Γ", "least_direct_gap_eV": 0.59, "least_direct_gap_at": "near k = (0, 0, 0.5)", "band_gap_with_spin_orbit_eV": null, "sizes_of_the_largest_moments_within_atomic_spheres_μB": {"Pt": 0.35, "O": 0.11}}, "structure": {"cell": {"a": 5.104, "c": 13.566}, "sites": [["Mg", "3a", 0, 0, 0], ["Mg", "3a", 0, 0, 0.494], ["Pt", "3a", 0, 0, 0.6986], ["Ga", "3a", 0, 0, 0.2082], ["O", "9b", 0.0362, 0.6835, 0.2729], ["O", "9b", 0.0417, 0.3509, 0.7741]], "relaxed_in": "r²SCAN", "starting_structure": "a calculated one from the Alexandria database"}, "ground_state": {"method": "r²SCAN", "program": "dft", "energy_above_hull_meV_per_atom": 97, "band_gap_eV": 0.0, "band_gap_with_spin_orbit_eV": 0.0, "magnetic_order": "ferromagnetic"}, "notes_on_the_results": {"notes": ["Both edges belong to the minority spin.", "HSE06 can hold up moments and open a false gap in a compound of a 4d or 5d metal that is really a metal, as many ruthenates and molybdates are.", "The remaining notes are on the crystal's structure and ground state.", "The moments vanish in a run with spin–orbit coupling, so the magnetic order that is given may exist only without it."]}, "run_times": {"this_property": ["HSE06 single point with band energies, 4 runs (10 atoms, 196 k-points, spin-polarised): from 90 s to 1.9 min (both of those: bands at 7 k-points) on 16 vCPUs (Intel Xeon), summing to 7.0 min.", "PBEsol+U single point, 6 runs (10 atoms, 3×3×3 k-mesh, spin-polarised): 7 to 12 s each on 4 vCPUs (Intel Xeon), summing to 63 s.", "PBEsol+U search for the lowest filling of the orbitals (10 atoms, 3×3×3 k-mesh, spin-polarised, light settings): 7 s on 4 vCPUs (Intel Xeon).", "Together these used 1.9 vCPU-hours."]}}